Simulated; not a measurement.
{"formula": "Ca3Pd2Al9", "space_group": "Immm", "property": "orbital make-up of the electronic states", "method": {"name": "r²SCAN, with Löwdin's projections of the states", "program": "our DFT code", "known_error": "In our tests on 61 crystals, our DFT code and VASP agreed within 0.05 eV on a centre and 1 point on a share nine times in ten, but another choice of orbitals often changes a share by 10 to 60% of itself, and typically moves a centre by 0.1 eV, or by 0.3 for an early metal's d and 0.7 for a metal's p."}, "notes": ["Our DFT code projects the states on free atoms' orbitals, made orthogonal by Löwdin's method, and our own script averages over energy, so counts and shares are approximate.", "A shell's centre is the mean energy of the middle 80% of its filled states, over all its element's atoms, and its marks are the means around their 10% and 90% points. Its count includes its share of the bonds, so a formally empty shell has one too.", "Energies are from the Fermi level, and states are counted down to −12 eV, or −17 for Al 3p. A shell may have gaps between its marks, so its centre is a mean and needn't be a level. Weight in a distant band can pull a mark far out, and the centre too.", "Densities of states are of both spins, and are converged to about 5%, except beside narrow peaks and in dips. Those at the Fermi level are averaged over about 0.1 eV, so beside a steep edge they take in its tail.", "The rest of the states lies in shells that aren't named, such as most elements' outer s, or in no orbital, as between the atoms. Most metals' empty p shells aren't projected on, so their neighbours' counts and shares take in part of that weight.", "The empty d shell of Ca is projected on for the shares, and not for the counts.", "The d shell of Ca is wide enough to take in part of the neighbours' states, so its weight at the Fermi level can be too high."], "values": {"filled_shells": {"Pd 4d": {"electrons_per_atom": 9.4, "centre_eV": -3.71, "lower_mark_eV": -5.0, "upper_mark_eV": -2.1}, "Al 3p": {"electrons_per_atom": 2.5, "centre_eV": -2.83, "lower_mark_eV": -6.6, "upper_mark_eV": -0.6}}, "states_at_the_fermi_level_per_eV_per_atom": 0.32, "mean_states_per_eV_per_atom_in_ranges_from_the_fermi_level": {"−1.5 to 0 eV": 0.46, "−0.3 to 0 eV": 0.35, "0 to 0.3 eV": 0.26, "0 to 1.5 eV": 0.28}, "shares_at_the_fermi_level_percent": {"Al 3p": 58, "Ca 3d": 23, "Pd 4d": 7, "the rest": 11}, "states_at_the_fermi_level_per_eV_per_atom_of_its_element": {"Ca 3d": 0.34, "Pd 4d": 0.17, "Al 3p": 0.29}}, "structure": {"cell": {"a": 4.349, "b": 9.939, "c": 12.486}, "sites": [["Ca", "2a", 0, 0, 0], ["Ca", "4i", 0, 0, 0.2995], ["Pd", "4h", 0, 0.1899, 0.5], ["Al", "2d", 0.5, 0, 0.5], ["Al", "8l", 0, 0.2827, 0.1281], ["Al", "8l", 0, 0.3621, 0.3439]], "relaxed_in": "r²SCAN", "starting_structure": "a calculated one from the Alexandria database"}, "ground_state": {"method": "r²SCAN", "program": "our DFT code", "energy_above_hull_meV_per_atom": 66, "magnetic_order": "none"}, "notes_on_the_results": {"notes": ["Within 1.5 eV of the Fermi level the density of states, per eV and atom and averaged over about 0.1 eV, is highest (0.54) at −1.40 eV. Within 1.5 eV of the Fermi level it is lowest (0.22) at +0.40 eV."]}, "run_times": {"this_property": ["Our DFT code, r²SCAN single point with density of states, 2 runs (14 atoms, 9×9×9 k-mesh, 17×17×17 k-mesh for the density of states): 73 s to 2.7 min each on 16 vCPUs.", "Of these, the runs added for the analysis of the shells (methods run: r²SCAN) used 19 vCPU-minutes.", "Of these, the runs added for the analysis of the Fermi level (methods run: r²SCAN) used 43 vCPU-minutes.", "A calculation may also rest on runs that weren't added for it."]}}